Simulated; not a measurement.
{"formula": "SnClF3", "space_group": "R-3", "property": "refractive index and optical absorption", "method": {"name": "r²SCAN+rVV10 by independent particles, moved to HSE06's gap, without excitons, local fields, phonons or spin–orbit coupling", "program": "dft", "known_error": "In our tests on 54 crystals with direct gaps over 1.2 eV, it missed the refractive index measured below the gap by 3% on average, while Abbe numbers were about a quarter too high, and absorption near the edge was often only half the measured."}, "notes": ["Local fields would lower the index and the absorption most for light polarised perpendicular to its layers. In our tests on four layered semiconductors, that index less the one within the layers was 0.2 to 0.6 too high, so a large birefringence may be half the real one, and a small one many times too small or of the wrong sign.", "The onsets share the error of HSE06's gap. In our tests on 31 oxides and halides of Zn, Cd, Ga, In, Ge, Sn or Sb, HSE06's gap was nearly always narrower than the measured one, by 0.55 eV on average.", "The remaining notes are on the crystal's structure and ground state.", "The gap of a halide in r²SCAN+rVV10 is typically 25 to 35% too narrow, by our tests."], "caution": "The crystal's structure or ground state is in some doubt; see the notes after the results.", "values": {"refractive_index_at_long_wavelengths": 1.58, "electronic_permittivity": 2.48, "refractive_index_at_589_nm": 1.6, "refractive_index_at_589_nm_by_polarisation": {"across c": 1.54, "along c": 1.72}, "birefringence_at_long_wavelengths": 0.163, "birefringence_at_589_nm": 0.178, "abbe_number": 35, "onset_of_direct_absorption_at_1_per_μm_eV": 3.97, "onset_above_band_gap_eV": 0.18, "onset_of_direct_absorption_at_10_per_μm_eV": 5.71, "direct_absorption_at_589_nm_per_μm": 0, "efficiency_of_an_ideal_solar_cell_0.5_μm_thick_by_direct_absorption_percent": 0.0}, "structure": {"cell": {"a": 5.696, "c": 20.127}, "sites": [["Sn", "6c", 0, 0, 0.1926], ["Cl", "6c", 0, 0, 0.306], ["F", "18f", 0.0144, 0.279, 0.1272]], "relaxed_in": "r²SCAN+rVV10", "starting_structure": "a calculated one from the Alexandria database"}, "ground_state": {"method": "r²SCAN+rVV10", "program": "dft", "energy_above_hull_meV_per_atom": 77, "magnetic_order": "none"}, "notes_on_the_results": {"notes": ["Every transition is moved up by 0.99 eV, which makes the least direct gap 3.94 eV, as in HSE06. The band gap in HSE06 is 3.78 eV, and without phonons nothing is absorbed between the two.", "The transition across r²SCAN+rVV10's least direct gap, at Γ, is weak: its Kane energy 2|p|²/m is 0.67 eV, as a mean over polarisations (1.0 across c and 0.00 along c). That is summed over the 2 transitions within about 0.03 eV of the lowest. The first transition at that point whose mean Kane energy is 1 eV or more lies 1.85 eV higher.", "Some polarisation reaches 1 per μm at 3.95 eV, and at 4.35 eV all of them do, a spread of 0.40 eV. By axis, it is first reached at 3.95 eV across c and 4.35 eV along c.", "Up to 11 eV, the mean ε₂, smoothed by 0.1 eV, has 5 peaks, of which the lowest in energy and the most prominent are 0.40 at 4.9 eV, 1.6 at 7.1 eV, 2.2 at 7.8 eV and 2.2 at 10.3 eV.", "The remaining notes are on the crystal's structure and ground state.", "Another structure of this formula, one from our own calculations in space group P4/nmm, lies 69 meV per atom below the crystal."]}, "run_times": {"this_property": ["HSE06 single point with band energies (10 atoms, 4×4×4 k-mesh, bands at 1 k-point): 11 s on 16 vCPUs (AMD EPYC).", "r²SCAN+rVV10 single point with independent-particle optics (10 atoms, 100 k-points, 80 bands, k·p interpolation between the k-points): 38 s on 4 vCPUs (Intel Xeon).", "r²SCAN+rVV10 single point with independent-particle optics (10 atoms, 100 k-points, 1 k-point for the optics, 19 empty bands): 27 s on 4 vCPUs (Intel Xeon).", "Together these used 7.3 vCPU-minutes."]}}